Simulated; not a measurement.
{"formula": "Y2ScN3", "space_group": "Immm", "property": "point defect", "of": {"defect": "N vacancy", "site": ["N", "4j", 0.5, 0, 0.1577]}, "method": {"name": "DD-RSH-CAM supercell at one k-point, with the atoms held where r²SCAN left them after a search in PBEsol, and corrected for its size", "program": "VASP 6.6.1, with our DFT code for the band gap and the permittivities, our DFT code for the step to the valence-band top, and pydefect 0.10.1 for the correction", "known_error": "Seven anion vacancies' levels were 0.2 eV from measured ones on average. Any check of this hybrid's levels against measurement, here or in the notes, used r²SCAN's step from the supercell's highest filled level to the valence-band top. None was repeated with the hybrid's own step, which is used here. That step is calculated in our DFT code, and is taken to be the same in VASP."}, "notes": ["Charges from +3 to +1 were calculated, in a supercell of 54 atoms whose images lie 10.1 Å apart. There, at one mean-value k-point, away from Γ, VASP relaxed six defect structures with PBEsol, and then, with r²SCAN, the best at each charge that the defect held. A relaxation stops, often at its first step in the second functional, once it is predicted to gain under 4 meV more in the first or 8 meV in the second, and that gain is counted. One that runs out of steps may have up to 50 meV left. The size correction (after Kumagai and Oba) uses a static permittivity taken as 81 to over 200 by axis. In our DFT code's perturbation theory with r²SCAN a polar vibration is imaginary, at 50i cm⁻¹, so the crystal has no static permittivity of its own, and that vibration is taken as real and very soft. Of two sites it is on the one that is lowest at a charge of +3, by 0.17 eV in PBEsol. Its other charges were started only there, and on another site its levels may differ."], "caution": "Some of these results are doubtful; see the notes after them.", "structure": {"cell": {"a": 3.366, "b": 4.789, "c": 10.121}, "sites": [["Y", "4i", 0, 0, 0.3346], ["Sc", "2a", 0, 0, 0], ["N", "2d", 0.5, 0, 0.5], ["N", "4j", 0.5, 0, 0.1577]], "relaxed_in": "r²SCAN", "starting_structure": "a calculated one from the Alexandria database"}, "values": {"host_band_gap_eV": 1.03, "stable_charges": null, "transition_levels": [{"charges": "+3/+2", "above_valence_band_eV": 0.22, "below_conduction_band_eV": 0.81}, {"charges": "+2/+1", "above_valence_band_eV": null, "below_conduction_band_eV": null}, {"charges": "+1/0", "above_valence_band_eV": null, "below_conduction_band_eV": null}]}, "ground_state": {"method": "r²SCAN", "program": "our DFT code", "energy_above_hull_meV_per_atom": 59, "magnetic_order": "none"}, "notes_on_the_results": {"notes": ["By its imaginary polar vibration the perfect crystal would distort at 0 K, and these numbers are for the undistorted form.", "VASP then ran DD-RSH-CAM on three of the defect's structures and on the perfect cell, with the atoms held. Those are the states that were stable in r²SCAN or might become so, and the hybrid hasn't tested any other charge. The valence-band top is the perfect cell's highest level, moved by DD-RSH-CAM's own step from its k-point to the true top, and the gap of 1.0 eV is DD-RSH-CAM's by our DFT code. The step from the perfect cell's highest filled level to the valence-band top is 0.42 eV, by two DD-RSH-CAM runs in our DFT code on r²SCAN's structures: the perfect supercell at its one k-point, and the crystal's own cell on a k-mesh. Having only one k-point shifts that level, usually downwards through the exact exchange, and counting the step from it cancels that error. DD-RSH-CAM's share of exact exchange falls from 100% at short range to 10% at long range, which is the inverse of the crystal's electronic permittivity, and is half way between at 0.3 Å.", "As the Fermi level rises through the gap, the defect's charge seems to go from +3 to +2, then +1, then 0. (+3/+2) lies 0.22 eV above the valence-band top and 0.81 eV below the conduction-band bottom. (+2/+1) isn't settled: at a charge of +1, a further electron may well be held like the one before it, but this method can't show by how much. (+1/0) isn't settled: at a charge of +1, a further electron may well be held like the one before it, but this method can't show by how much. It isn't known whether the defect can turn negative.", "Counting from the valence-band top, the study from r²SCAN's energies, in HSE06's gap of 1.0 eV, has (+3/+2) at 0.27 eV; (+2/+1) not settled; (+1/0) not settled. That puts (+3/+2) 0.77 eV below HSE06's conduction-band bottom. Not all of that study's levels are settled.", "At a charge of +3, its 2 nearest Sc (at first 2.32 Å away) move about 0.25 Å outwards, and its 4 nearest Y (at first 2.40 to 2.46 Å away) move about 0.15 Å outwards. At a charge of +2, with one unpaired electron and 75% of the atoms' spin on four Y and two Sc, its 2 nearest Sc (at first 2.32 Å away) move about 0.2 Å outwards, and its 4 nearest Y (at first 2.40 to 2.46 Å away) move about 0.1 Å outwards.", "That near the valence-band top, and at so high a charge, (+3/+2) may not lie in the gap at all, given the error of the correction for the cell's size.", "These further numbers aren't settled. By DD-RSH-CAM's own states, at +3, +2 and +1, (+2/+1) lies 0.16 eV inside the conduction band.", "The remaining notes are on the crystal's structure and ground state.", "In r²SCAN, a gap as narrow as this crystal's is often half the real one, or less."]}, "run_times": {"this_property": ["Our DFT code, r²SCAN DFPT permittivity and Born charges with their ground state (6 atoms, 243 k-points, 1,944-point k-mesh for the density and further k-points of its own for the field's response): 29 s on 16 vCPUs (AMD EPYC).", "Our DFT code, RPA@r²SCAN dielectric matrix at one q-point with its ground state (6 atoms, 9 k-points, 732 empty bands, 150 eV screening cutoff): 10 s on 4 vCPUs (Intel Xeon).", "Our DFT code, DD-RSH-CAM single point (6 atoms, 243 k-points): 23 s on 16 vCPUs (AMD EPYC).", "Our DFT code, DD-RSH-CAM's screened stand-in single point with band energies (6 atoms, 243 k-points, bands at 6 k-points): 89 s on 16 vCPUs (Intel Xeon).", "Our DFT code, r²SCAN single point (6 atoms, 120 k-points): 6 s on 4 vCPUs (AMD EPYC).", "Our DFT code, HSE06 single point with band energies (6 atoms, 243 k-points, bands at 6 k-points): 62 s on 16 vCPUs (AMD EPYC).", "Our DFT code, r²SCAN single point with band energies (6 atoms, 243 k-points, bands at 4 k-points): 6 s on 4 vCPUs (AMD EPYC).", "Our DFT code, r²SCAN DFPT Γ-point phonons, permittivity and Born charges with their ground state (6 atoms, 243 k-points, 1,944-point k-mesh for the density and further k-points of its own for the field's response): 32 s on 16 vCPUs (AMD EPYC).", "pydefect, finite-size charge corrections, 12 runs: 2 to 4 s each on 4 vCPUs, summing to 30 s.", "Our DFT code, DD-RSH-CAM single point of the perfect supercell for the step to the valence-band top (54 atoms, 1 k-point): 50 s on 16 vCPUs (Intel Xeon).", "Our DFT code, DD-RSH-CAM single point with band edges for the step to the valence-band top (6 atoms, 240 k-points): 2.2 min on 16 vCPUs (Intel Xeon).", "Its runs, timed or not, include those on the perfect crystal, and the semilocal search for the defect's structures."]}}